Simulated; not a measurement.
{"formula": "ZnNi2O4", "space_group": "I4_1/a", "property": "magnetic ordering temperature, exchange couplings and magnons", "method": {"name": "r²SCAN+U (U = 2.4 eV on Ni) fit to collinear orders' energies, with a classical Monte Carlo", "program": "The DFT code and UppASD 6.0.2", "known_error": "On oxides and fluorides with a U it was mostly too low, and came within a quarter of the measured ordering temperature for 7 of 9 in our first test but only 1 of 11 in a second, where it gave 0.1 to 2 times the measured one, and it was far too high for a ferromagnetic iodide."}, "notes": ["The couplings are from the energies of collinear orders, with the relaxed crystal held. 21 runs were made, in cells of up to 28 atoms. The k-meshes have 64 to 125 points.", "The Curie–Weiss temperature is much rougher than an ordering temperature, and can have the wrong sign where couplings compete.", "A coupling's neighbours are the number of such pairs that an atom of its first site has, on average.", "With the same couplings, quantum spins S would have mean-field and Curie–Weiss temperatures (S + 1)/S times as large as these classical ones.", "With a U the couplings and magnons may still be too strong. Classical spins order too low, which can hide that in the temperature.", "The remaining notes are on the crystal's structure and ground state.", "In our tests on oxides, the gap in r²SCAN with a U missed measured ones by 0.5 eV on average, and was about as often too wide as too narrow.", "r²SCAN+U can choose the wrong magnetic order, or give one to a crystal that really has none."], "caution": "Some of these results are doubtful; see the notes after them.", "structure": {"origin_choice": 2, "cell": {"a": 5.861, "c": 8.013}, "sites": [["Zn", "4a", 0, 0.25, 0.125], ["Ni", "8d", 0, 0, 0.5], ["O", "16f", 0.0225, 0.0224, 0.7356]], "relaxed_in": "r²SCAN+U (U = 2.4 eV on Ni)", "starting_structure": "a calculated one from the Materials Project"}, "values": {"curie_temperature_K": 79, "mean_field_temperature_K": 92, "curie_weiss_temperature_K": 92, "model_keeps_the_order": true, "magnon_bandwidth_meV": 72, "spin_wave_stiffness_meV_Å2": 174, "exchange_stiffness_pJ_per_m": 2.0, "mean_spins_with_what_they_induce_μB": {"Ni": 1.0}, "chief_couplings": [{"pair": "Ni–Ni", "distance_Å": 2.88, "neighbours": 4, "J_meV": 2.42}, {"pair": "Ni–Ni", "distance_Å": 2.93, "neighbours": 2, "J_meV": 0.73}, {"pair": "Ni–Ni", "distance_Å": 4.96, "neighbours": 4, "J_meV": 0.07}, {"pair": "Ni–Ni", "distance_Å": 5.05, "neighbours": 4, "J_meV": 0.19}, {"pair": "Ni–Ni", "distance_Å": 5.05, "neighbours": 4, "J_meV": 0.04}, {"pair": "Ni–Ni", "distance_Å": 5.76, "neighbours": 2, "J_meV": 1.63}, {"pair": "Ni–Ni", "distance_Å": 5.76, "neighbours": 2, "J_meV": 0.67}, {"pair": "Ni–Ni", "distance_Å": 5.76, "neighbours": 2, "J_meV": -0.38}, {"pair": "Ni–Ni", "distance_Å": 5.76, "neighbours": 2, "J_meV": 0.21}, {"pair": "Ni–Ni", "distance_Å": 5.86, "neighbours": 2, "J_meV": 1.24}, {"pair": "Ni–Ni", "distance_Å": 5.86, "neighbours": 2, "J_meV": 1.01}, {"pair": "Ni–Ni", "distance_Å": 6.36, "neighbours": 4, "J_meV": 0.66}]}, "ground_state": {"method": "r²SCAN+U", "program": "dft", "energy_above_hull_meV_per_atom": 0, "magnetic_order": "ferromagnetic"}, "notes_on_the_results": {"notes": ["Some of its fitted couplings may be false, so none of these values can be relied on.", "They are fitted to E = −Σ J e·e over pairs of unit vectors, so a positive J favours parallel spins. There are 13 couplings, out to 6.6 Å, which take in those of longer bonds. Of the couplings, 1 is too small to tell from none, and taken as none. The fit has no separate term for 2 bonds within that reach, the shortest at 6.53 Å, so their couplings are either missing or taken in by others. The fit misses the energies by 0.02 meV per spin, where those energies span 17 meV per spin.", "All of one atom's couplings add up to: Ni +23.8 meV.", "In the model this order is stable against every small turn, so no spiral, canting or other order lies lower.", "The magnons are from linear spin-wave theory without anisotropy. Their stiffness is the geometric mean of three principal values that run from 160 to 210 meV Å².", "The fit has strong couplings of opposite signs at about 5.8 Å. They may stand in for a longer bond that it lacks, in which case its ordering temperature and magnons may be far off.", "The remaining notes are on the crystal's structure and ground state.", "The crystal's relaxation began in space group P-1 with 14 atoms in the primitive cell, and ended within 0.03 Å of the higher symmetry of space group I4_1/a."]}, "run_times": {"this_property": ["r²SCAN+U single point, 21 runs (spin-polarised): from 12 s (14 atoms, 5×5×5 k-mesh) to 52 s (28 atoms, 75 k-points) on 16 vCPUs (AMD EPYC), summing to 12 min.", "UppASD, classical Heisenberg Monte Carlo temperature scan with the model's ground state and spin waves (4 spins and 68 couplings per cell, supercells of some thousands of spins): 14 s on 16 vCPUs (Intel Xeon).", "Together these used 3.2 vCPU-hours."]}}